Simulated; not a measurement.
{"formula": "Li6AsS5I", "space_group": "Cc", "property": "piezoelectric response", "method": {"name": "r²SCAN, from the Berry phases and stresses of strained cells, the Born charges and the vibrations at Γ, at 0 K", "program": "dft", "known_error": "In our tests of r²SCAN on three crystals like wurtzite, d₃₃ was 2 to 20% from the measured one, and a soft crystal's coefficients, or those whose electrons' and atoms' parts largely cancel, can be much further off."}, "notes": ["The coefficients are the independent ones of one domain, in Voigt's notation, with x along a and y in the plane of a and b. e is for a held strain, and d for a free crystal. Both change sign in the inverted crystal.", "The values leave out spin–orbit coupling.", "The remaining notes are on the crystal's structure and ground state.", "The gap in r²SCAN is typically 20 to 30% too narrow, by our tests.", "With spin–orbit coupling a gap in r²SCAN is usually too narrow, so it needn't be nearer the real one than the gap without."], "caution": "The crystal's structure or ground state is in some doubt; see the notes after the results.", "values": {"largest_longitudinal_e_C_per_m2": 0.31, "largest_longitudinal_d_pC_per_N": 9.0, "largest_shear_d_pC_per_N": 15.6, "size_of_hydrostatic_d_pC_per_N": 1.3, "largest_longitudinal_g_mV_m_per_N": 121, "largest_thickness_coupling_k2_percent": 2.6, "largest_shear_thickness_coupling_k2_percent": 5.2, "largest_clamped_film_e31f_C_per_m2": 0.27, "largest_harvesting_figure_GPa": 1.1, "e_C_per_m2": {"e11": -0.11, "e12": 0.23, "e13": -0.05, "e15": -0.15, "e24": -0.14, "e26": 0.21, "e31": -0.17, "e32": -0.12, "e33": 0.25, "e35": -0.03}, "d_pC_per_N": {"d11": -3.7, "d12": 6.4, "d13": -1.6, "d15": -9.9, "d24": -8.4, "d26": 13.1, "d31": -5.3, "d32": -3.0, "d33": 7.7, "d35": -1.8}, "elastic_constants_GPa": {"C11": 47.7, "C12": 17.0, "C13": 17.5, "C22": 50.2, "C23": 15.4, "C33": 50.5, "C44": 15.1, "C55": 14.4, "C66": 15.7, "C15": 1.9, "C25": 0.2, "C35": 0.3, "C46": -1.0}}, "structure": {"cell": {"a": 12.545, "b": 7.163, "c": 12.637, "beta": 108.96}, "sites": [["Li", "4a", 0, 0.0018, 0], ["Li", "4a", 0.0149, 0.4807, 0.4997], ["Li", "4a", 0.0173, 0.333, 0.2], ["Li", "4a", 0.1866, 0.249, 0.9214], ["Li", "4a", 0.2069, 0.01, 0.6928], ["Li", "4a", 0.2886, 0.4183, 0.1873], ["As", "4a", 0.2501, 0.2443, 0.4528], ["S", "4a", 0.067, 0.2352, 0.3941], ["S", "4a", 0.1232, 0.2519, 0.0802], ["S", "4a", 0.3036, 0.4925, 0.3855], ["S", "4a", 0.3125, 0.0025, 0.8926], ["S", "4a", 0.314, 0.2533, 0.6343], ["I", "4a", 0.0063, 0.2505, 0.6951]], "relaxed_in": "r²SCAN", "starting_structure": "a calculated one from the Materials Cloud three-dimensional crystals database, as copied in the data set Massive Atomic Diversity"}, "ground_state": {"method": "r²SCAN", "program": "dft", "energy_above_hull_meV_per_atom": 0, "magnetic_order": "none"}, "notes_on_the_results": {"notes": ["The longitudinal e is largest in size along (x, y, z) = (−0.51, 0.80, 0.30), at −0.31 C/m². Of that, +0.19 comes from the electrons with the atoms held, and −0.50 from the atoms' shifts.", "A plate's most nearly longitudinal thickness vibration has a coupling k² of up to 2.6%, with the plate's normal along (x, y, z) = (−0.53, 0.79, 0.31). Along it, the static permittivity with the cell held is 7.9, and the stiffness against stretching is 49 GPa. A shear thickness vibration's k² is up to 5.2%, with the normal along b. Its motion is along (x, y, z) = (0.81, 0.00, −0.58), with an e of 0.26 C/m² in size and a stiffness at zero field of 16.4 GPa. The static permittivity along that normal is 8.1.", "In a film that its substrate holds in the plane, the transverse coefficient e₃₁,f, which is the charge on its faces for a stretch in the plane, is up to 0.27 C/m² in size, with the film's normal along (x, y, z) = (0.99, 0.00, 0.11). With that normal, e₃₁,f is +0.27 C/m² for a stretch along (x, y, z) = (0.00, 1.00, 0.00), against +0.07 for one across that. Of the +0.27, −0.18 comes from the electrons with the atoms held, and +0.45 from the atoms' shifts. The harvesting figure e₃₁,f²/ε is up to 1.1 GPa, with the normal along (x, y, z) = (0.99, 0.00, 0.13), where the film's relative permittivity is 7.5.", "In size, the largest longitudinal d is 9.0 pC/N, along (x, y, z) = (−0.52, 0.80, 0.30). The largest voltage coefficient g of a plate with electrodes on its faces, which is d over the free crystal's permittivity, both along its normal, is 121 mV m/N, along (x, y, z) = (−0.53, 0.79, 0.30). The largest shear coefficient of any cut is 15.6 pC/N in size, with the field along b, and the shear in a plane that contains the field. The hydrostatic coefficient, which is the polarisation that an equal pressure on all sides gives, is 1.3 pC/N in size.", "The remaining notes are on the crystal's structure and ground state.", "The competing phase LiI in space group P6_3mc has its ions in tetrahedra, and isn't the usual form, which is rock salt."]}, "run_times": {"this_property": ["r²SCAN DFPT Γ-point phonons, permittivity and Born charges with their ground state (26 atoms, 32 k-points, further k-points of its own for the field's response): 2.9 min on 16 vCPUs (Intel Xeon).", "r²SCAN single point with Berry-phase polarisation, 9 runs (26 atoms, 75 k-points): 12 to 46 s each on 16 vCPUs, summing to 4.1 min.", "Together these used 1.9 vCPU-hours."]}}